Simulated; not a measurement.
{"formula": "TaRhCu2", "space_group": "I-4m2", "property": "orbital make-up of the electronic states", "method": {"name": "r²SCAN, with Löwdin's projections of the states", "program": "our DFT code", "known_error": "In our tests on 61 crystals, our DFT code and VASP agreed within 0.05 eV on a centre and 1 point on a share nine times in ten, but another choice of orbitals often changes a share by 10 to 60% of itself, and typically moves a centre by 0.1 eV, or by 0.3 for an early metal's d and 0.7 for a metal's p."}, "notes": ["Our DFT code projects the states on free atoms' orbitals, made orthogonal by Löwdin's method, and our own script averages over energy, so counts and shares are approximate.", "A shell's centre is the mean energy of the middle 80% of its filled states, over all its element's atoms, and its marks are the means around their 10% and 90% points. Its count includes its share of the bonds, so a formally empty shell has one too.", "Energies are from the Fermi level, and states are counted down to −12 eV, or −17 for Ta 5d. A shell may have gaps between its marks, so its centre is a mean and needn't be a level. Weight in a distant band can pull a mark far out, and the centre too.", "Densities of states are of both spins, and are converged to about 5%, except beside narrow peaks and in dips. Those at the Fermi level are averaged over about 0.1 eV, so beside a steep edge they take in its tail.", "The rest of the states lies in shells that aren't named, such as most elements' outer s, or in no orbital, as between the atoms. Most metals' empty p shells aren't projected on, so their neighbours' counts and shares take in part of that weight.", "These states are calculated without spin–orbit coupling, which would split Ta 5d."], "values": {"filled_shells": {"Ta 5d": {"electrons_per_atom": 4.1, "centre_eV": -3.35, "lower_mark_eV": -5.9, "upper_mark_eV": -0.6}, "Rh 4d": {"electrons_per_atom": 8.3, "centre_eV": -3.46, "lower_mark_eV": -5.6, "upper_mark_eV": -1.8}, "Cu 3d": {"electrons_per_atom": 9.6, "centre_eV": -3.84, "lower_mark_eV": -5.2, "upper_mark_eV": -2.4}}, "states_at_the_fermi_level_per_eV_per_atom": 0.51, "mean_states_per_eV_per_atom_in_ranges_from_the_fermi_level": {"−1.5 to 0 eV": 0.37, "−0.3 to 0 eV": 0.24, "0 to 0.3 eV": 0.93, "0 to 1.5 eV": 0.63}, "shares_at_the_fermi_level_percent": {"Ta 5d": 62, "Rh 4d": 14, "Cu 3d": 12, "the rest": 12}, "states_at_the_fermi_level_per_eV_per_atom_of_its_element": {"Ta 5d": 1.27, "Rh 4d": 0.28, "Cu 3d": 0.12}}, "structure": {"cell": {"a": 3.763, "c": 7.657}, "sites": [["Ta", "2a", 0, 0, 0], ["Rh", "2c", 0, 0.5, 0.25], ["Cu", "2b", 0, 0, 0.5], ["Cu", "2d", 0, 0.5, 0.75]], "relaxed_in": "r²SCAN", "starting_structure": "a calculated one from the Alexandria database"}, "ground_state": {"method": "r²SCAN", "program": "our DFT code", "energy_above_hull_meV_per_atom": 64, "magnetic_order": "none"}, "notes_on_the_results": {"notes": ["Within 1.5 eV of the Fermi level the density of states, per eV and atom and averaged over about 0.1 eV, is highest (0.95) at +0.20 eV. It stays above half of that from −0.03 to +0.62 eV. Within 1.5 eV of the Fermi level it is lowest (0.20) at −0.15 eV."]}, "run_times": {"this_property": ["Our DFT code, r²SCAN single point with density of states (4 atoms, 11×11×11 k-mesh, 19×19×19 k-mesh for the density of states): 42 s on 4 vCPUs (AMD EPYC)."]}}